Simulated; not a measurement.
{"formula": "Ti2Ni2RhIrGa2", "space_group": "P-4m2", "property": "band gap and magnetic moments under pressure", "method": {"name": "r²SCAN, from cells of slightly less and more volume with the shape and atoms relaxed, at 0 K", "program": "dft", "known_error": "In our tests of r²SCAN on nine mostly stiff crystals without moments, the gap's dE/d ln V was on average 1.0 eV from the measured one and its dE/dP 7 meV per GPa, though a soft crystal's error per GPa can be many times that, and those tests say nothing of a magnet's slopes."}, "notes": ["The remaining notes are on the crystal's structure and ground state.", "r²SCAN can choose the wrong magnetic order, or give one to a crystal that really has none."], "caution": "Some of these results are doubtful; see the notes after them.", "values": {"gap_slope_with_pressure_meV_per_GPa": -1.2, "gap_slope_with_log_volume_eV": 0.25, "least_direct_gap_slope_with_log_volume_eV": 0.39, "log_moment_slope_with_log_volume": 1.08, "hydrostatic_bulk_modulus_GPa": 202}, "structure": {"cell": {"a": 4.243, "c": 5.994}, "sites": [["Ti", "2g", 0, 0.5, 0.2499], ["Ni", "1a", 0, 0, 0], ["Ni", "1c", 0.5, 0.5, 0.5], ["Rh", "1b", 0.5, 0.5, 0], ["Ir", "1d", 0, 0, 0.5], ["Ga", "2g", 0, 0.5, 0.7535]], "relaxed_in": "r²SCAN", "starting_structure": "a calculated one from the Open Quantum Materials Database"}, "ground_state": {"method": "r²SCAN", "program": "dft", "energy_above_hull_meV_per_atom": 39, "band_gap_eV": 0.05, "band_gap_with_spin_orbit_eV": 0.0, "magnetic_order": "antiferromagnetic"}, "notes_on_the_results": {"notes": ["With 1% less and more volume (steps of 0.01 in ln V), and the shape and atoms relaxed, in the same magnetic order, the pressure changes by +2.07 and −1.98 GPa, which is a bulk modulus of 202 GPa. Each 1% of volume changes a by 0.33% and c by 0.33%.", "The r²SCAN gap changes by −2 meV when squeezed and by +2 meV when stretched, so dE/d ln V is 0.25 eV and dE/dP is −1.2 meV per GPa.", "The least direct gap changes by −4 meV when squeezed and by +4 meV when stretched, so its dE/d ln V is 0.39 eV and its dE/dP is −1.9 meV per GPa.", "The integral of the spin density's size, which is 0.27 μB per atom, changes by −1.09% when squeezed and by +1.07% when stretched, so d ln m/d ln V is 1.08.", "A slope of under 1 eV in the volume is within the method's error, so even its sign is unsure.", "Spin–orbit coupling closes the gap in r²SCAN, so these values, which leave it out, may be far off.", "The remaining notes are on the crystal's structure and ground state.", "Only some starts reach its moments, and DFT often gives such a metal moments that the real one lacks, so this one's may not be real.", "Calculated moments can open a gap as narrow as this crystal's in one that is really a metal, as r²SCAN's do in TaSe₂, though a real gap may also be wider."]}, "run_times": {"this_property": ["r²SCAN relaxation in a fixed cell, 7 runs (16 atoms, 384 k-points, spin-polarised): from 47 s (1 step) to 1.8 min (3 steps) on 16 vCPUs, summing to 9.7 min.", "r²SCAN single point with band energies, 3 runs (16 atoms, 384 k-points, bands at 300 k-points, spin-polarised): 2.3 to 2.6 min each on 16 vCPUs (AMD EPYC), summing to 7.4 min.", "Together these used 4.6 vCPU-hours."]}}